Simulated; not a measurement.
{"formula": "Ti5Te6Se2", "space_group": "C2/m", "property": "altermagnetism and spin splitting", "method": {"name": "r²SCAN+rVV10", "program": "dft", "known_error": "Its classing of a given order agreed with a second analysis for all 137 antiferromagnets in our tests, so it is as sure as the calculated order and structure."}, "notes": ["In the calculated order, spins are parallel out to 3.47 Å, and opposed in all of the Ti3–Ti3 pairs at 3.90 Å and in all of the Ti2–Ti3 pairs at 4.22 Å. An element's sites are numbered as they come in the structure. The real crystal's pattern can be another.", "The values leave out spin–orbit coupling.", "The remaining notes are on the crystal's structure and ground state.", "Without a U, r²SCAN+rVV10 can turn an insulating sulfide or selenide with moments into a metal, as r²SCAN did GaV₄S₈ in our tests, though most such metals had no gap in HSE06 either.", "r²SCAN+rVV10 can give a metal moments that are too large, or that the real one lacks, and can choose the wrong order."], "values": {"is_altermagnet": false, "largest_spin_moment_within_a_sphere_μB": 0.66}, "structure": {"cell": {"a": 12.59, "b": 7.749, "c": 8.997, "beta": 132.54}, "sites": [["Ti", "2a", 0, 0, 0], ["Ti", "4h", 0, 0.2962, 0.5], ["Ti", "4i", 0.2619, 0, 0.0338], ["Te", "4i", 0.0297, 0, 0.3326], ["Te", "8j", 0.2047, 0.2584, 0.178], ["Se", "4i", 0.4642, 0, 0.6788]], "relaxed_in": "r²SCAN+rVV10", "starting_structure": "a calculated one, made by putting other elements into a structure from the Materials Project or the Crystallography Open Database and relaxing it with the learned potential PET-OMat"}, "ground_state": {"method": "r²SCAN+rVV10", "program": "dft", "energy_above_hull_meV_per_atom": 6, "magnetic_order": "antiferromagnetic"}, "notes_on_the_results": {"notes": ["It isn't an altermagnet, since a translation takes one spin's atoms to the other's, which makes the two spins' bands the same at every k-point. None of the orders that were searched is one."]}}